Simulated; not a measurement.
{"material": "amorphous Si₀.₆La₀.₄O₁.₈ on monolayer MoS₂", "family": "amorphous insulators on monolayer channels", "design": {"channel": "MoS2", "host": "Si", "guest": "La", "share": 0.4, "nitrogen": 0}, "what": "one periodic stack of amorphous Si₀.₆La₀.₄O₁.₈ and monolayer MoS₂, with two interfaces", "formula": "La16Mo12H8O76S24Si24", "method": "A stack is periodic, with one perfect trigonal prismatic sheet of 12 formula units between the two faces of a film of the insulator. The film was melted and quenched alone by the learned potential PET-MAD, with every mass set to 25 u, and four hydrogens on each face, which extra anions balance (two H₂O in an oxide). Restraints kept it within 21 Å, the anions apart, and each hydrogen on an anion near its face. That potential, with D3's dispersion, laid the sheet on the film and set the stack's height. Then r²SCAN+rVV10 relaxed its atoms for up to about eight steps at Γ, and r²SCAN at one other k-point lined up the sheet and the film's middle by the potentials at their atoms. The insulator's edges are medians over 6 cells of the glass alone, which PET-MAD quenched and r²SCAN relaxed. They are from PBE0 with 1/ε∞ of exact exchange, in one snapshot of PET-MAD's zero-point and 300 K vibrations. The sheet is cut from the 2H crystal, as r²SCAN+rVV10 relaxes that. Its edges are the free sheet's in HSE06, each moved as spin–orbit coupling moves r²SCAN's. The code is our DFT code, but for the crystal, the spin–orbit shifts and the glass's ε∞, which are VASP's.", "check_against_measurements": {"summary": "This method failed its check, against 20 barriers for holes by photoemission on MoS₂ and WS₂ of one or more layers. A change of insulator was 1.31 eV off (root mean square), where 0.5 was allowed and predicting no change gives 1.28. The values were 1.0 eV off, and the worst, one each of TiO₂ and ZnO, 2.5 eV. Three changes of channel on silica were 0.95 eV off, against 0.57. Six conduction edges by internal photoemission were from 0.4 eV too low to 1.4 eV too high. These figures are from before hydrogen was tethered to the anions in the melt. The channel's gap, which the barrier for electrons subtracts, is unchecked, as are the density, the permittivity and the bonds.", "properties": {}}, "caveats": ["The barriers rest on the dipoles of the film's faces, which the potential and the assumed amount of hydrogen set, and the standard errors leave that out. The potential feels no long-range field, and nothing keeps a film unpolarised. So a stack's barriers are for the film's middle, between faces whose own can differ by 2 eV. An insulator that is grown on a sheet may meet it quite differently, and its screening of the sheet's gap isn't included.", "A stack has a gap if r²SCAN gives it over 0.3 eV at its one k-point. The others are averaged in, and the mean is unsound if they are the majority.", "By our own rule, a cell is partly crystallised if its cations' strongest Bragg peak is over half a perfect crystal's. Glassy ones have 0.15 to 0.4 of it, and some lie between.", "The hybrid's gaps of these glasses can miss those of real films by about 2 eV either way. Silica's is 9.9 eV against a measured 8.9 (Afanas'ev and Stesmans, 2000).", "The quick quench leaves defects in some films, such as molecules of water, or silicon with under four anions."], "against_photoemission": "This very pair wasn't compared. In the check's SiO₂ on monolayer MoS₂, the insulator's conduction edge over the channel's valence edge is 1.41 eV above one group's measured value. In the check's SiO₂ on multilayer MoS₂, the insulator's conduction edge over the channel's valence edge is 0.97 eV above one group's measured value. This design may miss by another amount.", "this_stack": {"electron_barrier_ev": 3.474, "hole_barrier_ev": 1.791, "r2scan_gap_at_one_k_point_ev": 1.602}, "mean_of_all_stacks": {"electron_barrier_ev": 3.335, "hole_barrier_ev": 1.93, "percent_with_a_gap": 100.0}, "partly_crystallised": false, "strongest_bragg_peak_of_the_cations": 0.185, "closest_pair_across_without_hydrogen": {"atoms": "S–O", "angstrom": 2.87}, "hydrogens_on_no_anion": 0, "oxygens_with_two_or_more_hydrogens": 0, "silicons_with_under_four_anions": 0, "quench_ps": 14.7, "structure_from_learned_potential": {"lattice_angstrom": [[11.0, 0.0, 0.0], [-5.5, 9.526, 0.0], [0.0, 0.0, 24.348]], "sites_fractional": [["Mo", 0.1293, 0.6452, 0.0575], ["S", 0.801, 0.3151, 0.993], ["S", 0.7993, 0.3163, 0.121], ["Mo", 0.2987, 0.9827, 0.0567], ["S", 0.966, 0.6484, 0.9924], ["S", 0.9627, 0.6467, 0.1198], ["Mo", 0.1308, 0.1474, 0.0557], ["S", 0.7987, 0.816, 0.9928], ["S", 0.7993, 0.8149, 0.1206], ["Mo", 0.2982, 0.4823, 0.0574], ["S", 0.9652, 0.1494, 0.9929], ["S", 0.9681, 0.1493, 0.1209], ["Mo", 0.4678, 0.8163, 0.0571], ["S", 0.132, 0.4807, 0.9935], ["S", 0.1323, 0.4818, 0.1217], ["Mo", 0.4654, 0.3146, 0.0559], ["S", 0.1323, 0.9807, 0.9918], ["S", 0.1314, 0.9823, 0.1199], ["Mo", 0.6322, 0.6491, 0.0567], ["S", 0.2981, 0.3159, 0.9927], ["S", 0.2975, 0.3129, 0.1193], ["Mo", 0.8008, 0.9831, 0.0573], ["S", 0.4653, 0.6493, 0.9932], ["S", 0.4663, 0.6506, 0.1206], ["Mo", 0.6342, 0.1492, 0.0567], ["S", 0.2969, 0.8124, 0.9954], ["S", 0.2987, 0.8159, 0.1205], ["Mo", 0.7991, 0.4811, 0.056], ["S", 0.4664, 0.1476, 0.992], ["S", 0.4671, 0.1502, 0.1197], ["Mo", 0.9651, 0.8143, 0.0562], ["S", 0.6321, 0.482, 0.9926], ["S", 0.6322, 0.4814, 0.1195], ["Mo", 0.9666, 0.3152, 0.0575], ["S", 0.6343, 0.9823, 0.9939], ["S", 0.6338, 0.9832, 0.1211], ["O", 0.1155, 0.133, 0.8333], ["La", 0.5247, 0.3823, 0.682], ["O", 0.6214, 0.4425, 0.4947], ["O", 0.8065, 0.3008, 0.3934], ["O", 0.7077, 0.8557, 0.4679], ["Si", 0.0277, 0.4678, 0.8396], ["O", 0.5512, 0.9832, 0.7953], ["Si", 0.6268, 0.7254, 0.6946], ["O", 0.0851, 0.3044, 0.5759], ["O", 0.788, 0.6364, 0.4213], ["La", 0.7256, 0.3174, 0.2939], ["O", 0.7794, 0.9064, 0.3328], ["O", 0.6814, 0.5202, 0.8575], ["Si", 0.0334, 0.5789, 0.5441], ["Si", 0.1712, 0.0441, 0.3934], ["La", 0.2685, 0.2284, 0.2563], ["O", 0.0859, 0.4249, 0.3454], ["La", 0.8351, 0.6075, 0.7832], ["O", 0.072, 0.8708, 0.8131], ["Si", 0.0956, 0.6706, 0.2693], ["Si", 0.0903, 0.7773, 0.6452], ["O", 0.1304, 0.979, 0.5135], ["Si", 0.0431, 0.3848, 0.2806], ["Si", 0.2906, 0.726, 0.4857], ["O", 0.6745, 0.6761, 0.5495], ["La", 0.6164, 0.2272, 0.5513], ["O", 0.8313, 0.5281, 0.3274], ["O", 0.008, 0.9183, 0.3993], ["O", 0.2064, 0.0919, 0.7395], ["O", 0.1715, 0.3918, 0.2474], ["O", 0.4472, 0.7415, 0.4925], ["Si", 0.556, 0.738, 0.446], ["O", 0.7942, 0.1486, 0.56], ["O", 0.5104, 0.6067, 0.655], ["O", 0.5209, 0.771, 0.3852], ["O", 0.9907, 0.237, 0.4782], ["O", 0.6628, 0.1465, 0.8776], ["O", 0.1041, 0.5973, 0.8798], ["O", 0.7495, 0.8599, 0.6587], ["La", 0.2267, 0.8336, 0.8758], ["O", 0.6993, 0.652, 0.7278], ["La", 0.9853, 0.5442, 0.4003], ["O", 0.9893, 0.6486, 0.497], ["O", 0.2579, 0.7246, 0.2571], ["O", 0.537, 0.8922, 0.2967], ["O", 0.0419, 0.6431, 0.605], ["La", 0.5654, 0.2677, 0.8389], ["O", 0.2215, 0.5838, 0.6915], ["O", 0.0309, 0.0866, 0.2875], ["O", 0.3128, 0.0251, 0.2381], ["O", 0.0832, 0.3569, 0.8403], ["O", 0.0244, 0.7518, 0.2349], ["O", 0.3025, 0.7604, 0.7752], ["O", 0.6326, 0.4372, 0.5983], ["La", 0.657, 0.9006, 0.5606], ["Si", 0.1682, 0.6481, 0.7364], ["La", 0.8995, 0.8108, 0.4919], ["O", 0.0429, 0.5385, 0.7775], ["O", 0.5264, 0.5791, 0.4434], ["Si", 0.4641, 0.8645, 0.7499], ["O", 0.3057, 0.8701, 0.5098], ["O", 0.6065, 0.1344, 0.4676], ["O", 0.9275, 0.4093, 0.5417], ["O", 0.895, 0.2381, 0.2832], ["O", 0.5045, 0.9766, 0.5932], ["Si", 0.4156, 0.9982, 0.6409], ["O", 0.4323, 0.4849, 0.2163], ["Si", 0.657, 0.1585, 0.4058], ["La", 0.3481, 0.9367, 0.3232], ["O", 0.8563, 0.3851, 0.8466], ["Si", 0.9128, 0.9285, 0.6344], ["O", 0.5485, 0.7844, 0.7346], ["Si", 0.0429, 0.2153, 0.8055], ["Si", 0.1758, 0.0383, 0.8042], ["O", 0.8978, 0.9564, 0.5712], ["O", 0.3247, 0.0784, 0.8333], ["Si", 0.5898, 0.9833, 0.8609], ["Si", 0.9469, 0.2668, 0.5381], ["O", 0.9686, 0.8181, 0.6429], ["La", 0.9594, 0.1645, 0.3748], ["O", 0.4748, 0.1645, 0.6445], ["Si", 0.6366, 0.9027, 0.3463], ["O", 0.2346, 0.0696, 0.3328], ["O", 0.2779, 0.298, 0.6652], ["O", 0.6958, 0.9176, 0.8639], ["O", 0.5276, 0.3387, 0.2796], ["O", 0.3857, 0.1484, 0.5201], ["Si", 0.2801, 0.9975, 0.4937], ["La", 0.2089, 0.2308, 0.5125], ["O", 0.5513, 0.1408, 0.3564], ["O", 0.5662, 0.4005, 0.3861], ["La", 0.3868, 0.6067, 0.2833], ["O", 0.0962, 0.7264, 0.3318], ["Si", 0.5209, 0.4398, 0.3268], ["Si", 0.1531, 0.1806, 0.7018], ["O", 0.6528, 0.3833, 0.7598], ["O", 0.0024, 0.5023, 0.2552], ["O", 0.1061, 0.2645, 0.7441], ["O", 0.7002, 0.0389, 0.3883], ["O", 0.0174, 0.0698, 0.6671], ["O", 0.8764, 0.1149, 0.7992], ["O", 0.6124, 0.6066, 0.313], ["Si", 0.6303, 0.5144, 0.4345], ["La", 0.8675, 0.7558, 0.3245], ["O", 0.4115, 0.4407, 0.5533], ["Si", 0.5824, 0.5086, 0.5509], ["O", 0.2281, 0.6822, 0.4265], ["O", 0.0851, 0.7226, 0.7083], ["O", 0.4449, 0.886, 0.8915], ["O", 0.2754, 0.9989, 0.4262], ["O", 0.1741, 0.1816, 0.4194], ["O", 0.1953, 0.6059, 0.5338], ["O", 0.3583, 0.4015, 0.3283], ["O", 0.244, 0.9059, 0.6309], ["La", 0.2786, 0.4989, 0.6178], ["O", 0.4416, 0.9384, 0.6979], ["H", 0.354, 0.0083, 0.2063], ["H", 0.0975, 0.8448, 0.2235], ["H", 0.9586, 0.0921, 0.2668], ["H", 0.5247, 0.4992, 0.2176], ["H", 0.7053, 0.8828, 0.899], ["H", 0.8269, 0.0371, 0.8251], ["H", 0.6914, 0.5541, 0.8947], ["H", 0.8077, 0.2855, 0.8602]]}, "structure_after_r2scan": {"lattice_angstrom": [[11.0, 0.0, 0.0], [-5.5, 9.526, 0.0], [0.0, 0.0, 24.348]], "sites_fractional": [["Mo", 0.0976, 0.6379, 0.0597], ["S", 0.7671, 0.3055, 0.9952], ["S", 0.7664, 0.3075, 0.1236], ["Mo", 0.2658, 0.9735, 0.0593], ["S", 0.9333, 0.6397, 0.9943], ["S", 0.9299, 0.6369, 0.1229], ["Mo", 0.0989, 0.1391, 0.0584], ["S", 0.7656, 0.8068, 0.9957], ["S", 0.7662, 0.805, 0.1241], ["Mo", 0.2661, 0.4736, 0.0599], ["S", 0.9315, 0.1394, 0.9953], ["S", 0.9349, 0.1402, 0.1242], ["Mo", 0.4338, 0.8068, 0.0597], ["S", 0.099, 0.4718, 0.9958], ["S", 0.0996, 0.4732, 0.1242], ["Mo", 0.4323, 0.3064, 0.0584], ["S", 0.099, 0.9716, 0.9945], ["S", 0.0989, 0.9728, 0.1231], ["Mo", 0.5984, 0.6397, 0.0596], ["S", 0.2654, 0.3075, 0.9947], ["S", 0.2651, 0.3045, 0.1226], ["Mo", 0.7671, 0.9735, 0.0606], ["S", 0.4322, 0.6404, 0.9954], ["S", 0.4327, 0.6405, 0.1242], ["Mo", 0.6003, 0.14, 0.0595], ["S", 0.2653, 0.8049, 0.9967], ["S", 0.2655, 0.8062, 0.1235], ["Mo", 0.7662, 0.4727, 0.0581], ["S", 0.4338, 0.1393, 0.9945], ["S", 0.4331, 0.1412, 0.1228], ["Mo", 0.9325, 0.8051, 0.0592], ["S", 0.5991, 0.4742, 0.9946], ["S", 0.6, 0.4723, 0.1222], ["Mo", 0.9335, 0.3062, 0.06], ["S", 0.6018, 0.9734, 0.9968], ["S", 0.5998, 0.9737, 0.1246], ["O", 0.1329, 0.1433, 0.8317], ["La", 0.5384, 0.3946, 0.6772], ["O", 0.6312, 0.4466, 0.4935], ["O", 0.8138, 0.2933, 0.4028], ["O", 0.7196, 0.8556, 0.4592], ["Si", 0.0394, 0.4747, 0.8376], ["O", 0.5601, 0.9894, 0.7974], ["Si", 0.6421, 0.7438, 0.6916], ["O", 0.1025, 0.3177, 0.5789], ["O", 0.7952, 0.632, 0.4188], ["La", 0.7139, 0.2897, 0.3042], ["O", 0.7709, 0.8852, 0.3136], ["O", 0.696, 0.5141, 0.8561], ["Si", 0.0497, 0.5897, 0.5419], ["Si", 0.1711, 0.0379, 0.3946], ["La", 0.2672, 0.2143, 0.2569], ["O", 0.092, 0.4309, 0.3418], ["La", 0.8488, 0.6244, 0.7806], ["O", 0.0817, 0.8788, 0.8112], ["Si", 0.1023, 0.6714, 0.268], ["Si", 0.1019, 0.7883, 0.6427], ["O", 0.1448, 0.9779, 0.5187], ["Si", 0.044, 0.3864, 0.2769], ["Si", 0.3041, 0.73, 0.4815], ["O", 0.6865, 0.6857, 0.5453], ["La", 0.6309, 0.2375, 0.5504], ["O", 0.8307, 0.5089, 0.3292], ["O", 0.0049, 0.9191, 0.3983], ["O", 0.2126, 0.0969, 0.7363], ["O", 0.1732, 0.3908, 0.2442], ["O", 0.4599, 0.7438, 0.4854], ["Si", 0.5665, 0.7409, 0.4378], ["O", 0.8133, 0.1691, 0.5677], ["O", 0.5272, 0.6156, 0.6548], ["O", 0.5317, 0.7778, 0.3767], ["O", 0.0038, 0.2389, 0.4829], ["O", 0.6663, 0.1443, 0.8815], ["O", 0.1054, 0.6029, 0.879], ["O", 0.7611, 0.8725, 0.653], ["La", 0.2382, 0.8385, 0.8714], ["O", 0.7183, 0.6809, 0.7292], ["La", 0.9886, 0.5452, 0.4001], ["O", 0.0047, 0.6581, 0.4946], ["O", 0.2665, 0.7201, 0.2623], ["O", 0.5497, 0.9254, 0.293], ["O", 0.0558, 0.6543, 0.6024], ["La", 0.5869, 0.2671, 0.8298], ["O", 0.2317, 0.5943, 0.6892], ["O", 0.0409, 0.1052, 0.2958], ["O", 0.2956, 0.0024, 0.24], ["O", 0.105, 0.3717, 0.8383], ["O", 0.0466, 0.7614, 0.2307], ["O", 0.3123, 0.7712, 0.7724], ["O", 0.6564, 0.4527, 0.5963], ["La", 0.6748, 0.9291, 0.5477], ["Si", 0.1772, 0.6575, 0.7339], ["La", 0.9094, 0.8142, 0.4897], ["O", 0.0542, 0.5486, 0.7762], ["O", 0.5345, 0.5808, 0.4367], ["Si", 0.4748, 0.8807, 0.7483], ["O", 0.323, 0.8722, 0.5094], ["O", 0.6342, 0.0936, 0.4762], ["O", 0.9435, 0.4208, 0.5404], ["O", 0.8959, 0.2408, 0.2814], ["O", 0.5198, 0.9812, 0.5952], ["Si", 0.4288, 0.0101, 0.6397], ["O", 0.4352, 0.4669, 0.2147], ["Si", 0.6735, 0.1397, 0.4135], ["La", 0.3483, 0.9238, 0.332], ["O", 0.868, 0.3789, 0.8436], ["Si", 0.9236, 0.9405, 0.6292], ["O", 0.5595, 0.8049, 0.7283], ["Si", 0.0577, 0.2249, 0.8055], ["Si", 0.1884, 0.046, 0.8011], ["O", 0.9125, 0.9707, 0.5656], ["O", 0.3382, 0.0827, 0.8287], ["Si", 0.5959, 0.9826, 0.8632], ["Si", 0.964, 0.2791, 0.5419], ["O", 0.9814, 0.831, 0.6389], ["La", 0.9885, 0.191, 0.3796], ["O", 0.484, 0.1764, 0.6372], ["Si", 0.6501, 0.9095, 0.3365], ["O", 0.2403, 0.0648, 0.335], ["O", 0.2902, 0.3095, 0.6654], ["O", 0.7038, 0.9189, 0.8652], ["O", 0.5193, 0.3136, 0.2829], ["O", 0.4048, 0.1498, 0.5137], ["Si", 0.2895, 0.9943, 0.4938], ["La", 0.2169, 0.2244, 0.5181], ["O", 0.5508, 0.1233, 0.3729], ["O", 0.5657, 0.3885, 0.3875], ["La", 0.3857, 0.5911, 0.2826], ["O", 0.0903, 0.7229, 0.3301], ["Si", 0.5152, 0.4212, 0.328], ["Si", 0.1609, 0.1887, 0.6994], ["O", 0.6729, 0.3998, 0.7539], ["O", 0.0083, 0.5058, 0.2511], ["O", 0.1086, 0.2665, 0.7425], ["O", 0.7304, 0.0416, 0.381], ["O", 0.028, 0.0813, 0.6627], ["O", 0.8896, 0.1273, 0.8057], ["O", 0.6094, 0.586, 0.3119], ["Si", 0.6363, 0.5125, 0.4322], ["La", 0.8618, 0.7414, 0.3232], ["O", 0.4271, 0.4436, 0.5552], ["Si", 0.5986, 0.5187, 0.5494], ["O", 0.2404, 0.6914, 0.422], ["O", 0.0925, 0.731, 0.706], ["O", 0.45, 0.8782, 0.8922], ["O", 0.2653, 0.9798, 0.427], ["O", 0.1834, 0.1765, 0.4242], ["O", 0.209, 0.6108, 0.5301], ["O", 0.3534, 0.3872, 0.3289], ["O", 0.258, 0.9136, 0.6295], ["La", 0.2972, 0.5146, 0.6159], ["O", 0.4537, 0.9695, 0.7014], ["H", 0.3416, 0.9788, 0.2117], ["H", 0.1279, 0.8593, 0.2299], ["H", 0.9613, 0.0992, 0.276], ["H", 0.5269, 0.4783, 0.2215], ["H", 0.7074, 0.8752, 0.8991], ["H", 0.8435, 0.0453, 0.8296], ["H", 0.7031, 0.542, 0.8941], ["H", 0.8273, 0.2858, 0.8617]]}, "definitions": "The barrier for holes is the channel's valence edge less the insulator's, and that for electrons is the insulator's conduction edge less the channel's. By our own rule, the glass's valence edge passes over one filled level for every 20 anions, which in oxides usually puts it 0.2 to 0.7 eV under the highest, and with nitrogen can put it further. Its conduction edge passes over up to as many empty levels that are spread over fewer than ten atoms.", "run_times": ["r²SCAN and HSE06 on the channel in our DFT code, 2 runs (3 to 12 atoms): 8 to 30 s each on 16 vCPUs (AMD EPYC, Intel Xeon).", "melt, quench and vibrations of the glass with PET-MAD, 6 runs (112 atoms): 1,949 to 2,708 s each on 4 vCPUs (AMD EPYC).", "r²SCAN relaxation of the glass in our DFT code, 6 runs (112 atoms): 209 to 543 s each on 16 vCPUs (AMD EPYC).", "levels of the glass in our DFT code, once with HSE06 and twice with dielectric-dependent PBE0, 6 runs (112 atoms): 307 to 638 s each on 16 vCPUs (AMD EPYC).", "melt and quench of the film with PET-MAD, 16 runs (124 atoms): 899 to 2,274 s each on 4 vCPUs (AMD EPYC, Intel Xeon).", "relaxation of the sheet on the film with PET-MAD and D3, 16 runs (160 atoms): 466 to 1,308 s each on 4 vCPUs (AMD EPYC).", "r²SCAN+rVV10 relaxation of the stack in our DFT code, 16 runs (160 atoms): 60 to 204 s each on 16 vCPUs (AMD EPYC, Intel Xeon)."]}